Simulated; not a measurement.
{"formula": "MgTiO3", "space_group": "R-3", "property": "electronic permittivity and Born charges", "method": {"name": "HSE06 perturbation theory, with the ions held, on the structure from r²SCAN", "program": "dft", "known_error": "In our tests of HSE06 on 19 crystals without moments, the electronic permittivity was typically 2% from the measured one, and at worst 35% too low."}, "notes": ["The indices and the reflectance, at normal incidence, hold well below the gap and above the vibrations, and the polarisability is by Clausius and Mossotti's relation. A single permittivity is a mean over directions, and the single index and the reflectance follow from the mean electronic permittivity. The principal indices are listed lowest first, and the birefringence is their spread.", "Tensors have x along a and y in the plane of a and b, and a Born tensor is that of the atom at its site's listed position, with a row for each direction of the field.", "The structure's stability wasn't tested in HSE06.", "The remaining notes are on the crystal's structure and ground state.", "In a wide-gap oxide of Ti, V, Nb, Ta, Mo or W, the gap in r²SCAN is typically 0 to 15% below the measured edge of absorption, by our tests."], "structure": {"cell": {"a": 5.054, "c": 13.879}, "sites": [["Mg", "6c", 0, 0, 0.1454], ["Ti", "6c", 0, 0, 0.356], ["O", "18f", 0.0177, 0.3717, 0.92]], "relaxed_in": "r²SCAN", "starting_structure": "a measured one from the Crystallography Open Database"}, "values": {"electronic_permittivity": 4.12, "refractive_index": 2.03, "principal_refractive_indices": [1.868, 2.105, 2.105], "birefringence": 0.236, "reflectance_below_the_gap": 0.115, "electronic_polarisability_Å3_per_formula_unit": 6.22, "electronic_permittivity_tensor": [[4.43, 0, 0], [0, 4.43, 0], [0, 0, 3.49]], "born_charges_e": [{"site": "Mg", "mean": 2.38, "tensor": [[2.25, 0.04, 0], [-0.04, 2.25, 0], [0, 0, 2.65]]}, {"site": "Ti", "mean": 4.66, "tensor": [[5.48, 0.03, 0], [-0.03, 5.48, 0], [0, 0, 3.04]]}, {"site": "O", "mean": -2.35, "tensor": [[-3.28, -0.6, 0.46], [-0.56, -1.87, -0.27], [0.43, -0.3, -1.9]]}]}, "measured": ["Measured: refractive index 2.19 (geikielite (hexagonal), mean index)."], "ground_state": {"method": "r²SCAN", "program": "dft", "energy_above_hull_meV_per_atom": 0, "magnetic_order": "none"}, "run_times": {"this_property": ["HSE06 single point (10 atoms, 3×3×3 k-mesh): 6 s on 16 vCPUs (AMD EPYC).", "HSE06 DFPT permittivity and Born charges with their ground state (10 atoms, 3×3×3 k-mesh, 4×4×4 k-mesh for the field's response in a reduced basis, 3×3×3 k-mesh for the exact exchange in that response): 7.6 min on 16 vCPUs (AMD EPYC).", "Together these used 2.0 vCPU-hours."]}}